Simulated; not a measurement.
{"formula": "Cs2KMoF6", "space_group": "Fm-3m", "property": "surface energy and band edges", "of": {"face": "(1 1 0)", "termination": "2 F, with Cs2KMoF2 at 1.46 Å beneath it as cut"}, "method": {"name": "r²SCAN+U (U = 2.7 eV on Mo) on a slab, with HSE06 for the band edges that are marked so", "program": "dft", "known_error": "Magnets with a gap are untested, and on ten faces of other crystals ionisation energies were on average 0.8 eV too low in r²SCAN and 0.4 eV off in HSE06, and up to 1.7 and 1.1 too low. No slab in those tests had a U."}, "notes": ["The slab was started in the crystal's magnetic order, and no other was tried at the face.", "The band edges are the crystal's own, and leave out the face's states in the gap.", "The moments are sizes, for each element's outermost atoms, however deep those lie. Each is within a sphere whose radius is about 0.4 of its atom's shortest bond, so a change in that bond at the face changes the value by that alone.", "The cut breaks 20.0 Cs–F (3.27 Å) and 6.7 K–F (2.54 Å) bonds per nm², for the two new faces together.", "With a U, the d or f electrons at a face may have several states, and no other was sought.", "The slab is bare and stoichiometric. A learned potential (PET-OMat) chose its cut and starting positions, from which r²SCAN+U relaxed it, with its middle held. A reconstruction may have been missed.", "The remaining notes are on the crystal's structure and ground state.", "The gap in r²SCAN+U may be too narrow, but a U on Mo or W can also open a gap in a crystal that is really a metal.", "r²SCAN+U can choose the wrong magnetic order, or give one to a crystal that really has none."], "caution": "Some of these results are doubtful; see the notes after them.", "values": {"surface_energy_J_per_m2": 0.38, "ionisation_energy_eV": 5.26, "electron_affinity_eV": 0.76, "ionisation_energy_hse06_eV": 4.97, "electron_affinity_hse06_eV": 0.57, "gap_at_face_eV": 3.41, "filled_surface_states_above_valence_top_eV": 0.64, "empty_surface_states_below_conduction_bottom_eV": 0.45, "tensile_surface_stress_averaged_over_directions_N_per_m": 0.0, "outer_atoms_move_out_from_slab_middle_A": {"F": -0.23}, "moment_within_spheres_of_topmost_atoms_μB": {"Mo": 1.7}, "their_moment_within_spheres_in_the_crystal_μB": {"Mo": 1.74}}, "structure": {"cell": {"a": 9.219}, "sites": [["Cs", "8c", 0.25, 0.25, 0.25], ["K", "4a", 0, 0, 0], ["Mo", "4b", 0.5, 0.5, 0.5], ["F", "24e", 0.2758, 0, 0]], "relaxed_in": "r²SCAN+U (U = 2.7 eV on Mo)", "starting_structure": "a calculated one from the Materials Project", "slab": {"atoms": 60, "thickness_A": 19.6, "surface_cell": {"a": 6.52, "b": 9.22, "gamma": 90.0}}}, "ground_state": {"method": "r²SCAN+U", "program": "dft", "energy_above_hull_meV_per_atom": 0, "magnetic_order": "ferromagnetic", "kind_of_order_is_decided_in_this_method": false}, "notes_on_the_results": {"notes": ["The lowest of the face's empty states lies only 1.22 eV under the vacuum level, and so may reach well outside the face.", "The remaining notes are on the crystal's structure and ground state.", "The magnetic order is undecided, since the lowest states are too close to rank with confidence.", "The gap depends on the order: in r²SCAN+U and on the same k-points, another state, with opposed spins and no net moment, has a gap that is 0.09 eV wider."]}, "run_times": {"this_property": ["The learned potential PET-OMat, first guess at the structure, which DFT may not use (10 atoms): 7 s on 4 vCPUs (Intel Xeon).", "The learned potential PET-OMat, screening and relaxations of candidate slabs, 3 runs (at most 96 atoms): from 77 s (1 face) to 3.0 min (7 faces) on 16 vCPUs (AMD EPYC), summing to 5.6 min.", "r²SCAN+U relaxation in a fixed cell (40 atoms, 6 k-points, spin-polarised, cell with vacuum, 6 steps): 5 s on one H100 GPU.", "r²SCAN+U relaxation in a fixed cell, 4 runs (spin-polarised, cell with vacuum): from 31 s (30 atoms, 9 k-points, 5 steps) to 90 s (60 atoms, 6 k-points, 5 steps) on 16 vCPUs (Intel Xeon), summing to 3.9 min.", "r²SCAN+U relaxation in a fixed cell (40 atoms, 6 k-points, spin-polarised, cell with vacuum, 5 steps): 2.4 min on 4 vCPUs (Intel Xeon 6975P-C).", "r²SCAN+U single point, 8 runs (spin-polarised): from 15 s (10 atoms, 96 k-points) to 3.2 min (30 atoms, 16 k-points, cell with vacuum) on 4 vCPUs, summing to 13 min.", "r²SCAN+U single point, 4 runs (spin-polarised, cell with vacuum): from 44 s (40 atoms, 4 k-points) to 82 s (60 atoms, 8 k-points) on 16 vCPUs (Intel Xeon), summing to 4.4 min.", "r²SCAN+U single point with band energies, 3 runs (spin-polarised, cell with vacuum): from 1.8 min (50 atoms, 16 k-points, bands at 16 k-points) to 3.7 min (60 atoms, 8 k-points, bands at 14 k-points) on 16 vCPUs (Intel Xeon), summing to 8.6 min.", "r²SCAN+U single point with band energies, 2 runs (10 atoms, bands at 1 k-point, spin-polarised): 10 s (3×3×3 k-mesh) and 13 s (4×4×4 k-mesh) on 4 vCPUs (Intel Xeon).", "HSE06 single point with band energies (10 atoms, 3×3×3 k-mesh, bands at 2 k-points, spin-polarised): 13 s on 16 vCPUs (Intel Xeon).", "PBEsol+U single point (10 atoms, 16 k-points, spin-polarised): 5 s on 4 vCPUs (AMD EPYC).", "HSE06 single point (10 atoms, 3×3×3 k-mesh, spin-polarised): 18 s on 16 vCPUs (AMD EPYC).", "HSE06 single point, 3 runs (4 k-points, spin-polarised, cell with vacuum): from 76 s (30 atoms) to 3.1 min (40 atoms) on 16 vCPUs (Intel Xeon), summing to 6.2 min.", "Together these used 8.8 vCPU-hours and 5 s of an H100.", "These runs were for 3 cuts of its faces together."]}}